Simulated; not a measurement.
{"property": "binding energies and charge levels of a defect pair", "host": "zinc-blende GaAs", "formula": "GaAs", "space_group": "F-43m", "defect": "Be on a site of Ga next to Ga on a site of As", "symbol": "Be_Ga–Ga_As", "method": "The defects' values and the gaps are calculated by DFT, and not measured. The main ones are the hybrid HSE06's, with r²SCAN's beside them where those were obtained. The program is the DFT code, a plane-wave PAW code, at 420 eV, with one mean-value k-point in each supercell. In every functional the cell is held at r²SCAN's lattice, and the host's sites and the distances between them are r²SCAN's. At each charge r²SCAN relaxed many starts in the small cell (sites, bonds made or broken, spins and random moves), and the best of those in the main cell. HSE06 then relaxed the best few at the charges that might be stable, with further starts where a carrier might settle on one atom. In the main cell the lowest states' energies add r²SCAN's change from that k-point to a 2×2×2 mesh. Charged cells have Kumagai and Oba's correction (Phys. Rev. B 89, 195205), by our own code, with the static permittivity. Band edges are the perfect crystal's in the same functional, a hybrid's from a coarse mesh plus r²SCAN's change to a fine one, and they aren't shifted to the measured gap. As a check of the size, r²SCAN's lowest structures were relaxed again in the large cell. There is no spin–orbit coupling, dispersion term or vibrational energy. Each run's spin is collinear and fixed. Open shells with no net spin were tried only on dangling bonds in a covalent crystal, or where some moments had turned over by themselves. Holes on separate anions were mostly tried only with parallel spins, so their net spin is undecided.", "known_error": "Against 60 measured levels of pairs, most of them in Si and none a deep one in an oxide, this method's HSE06 missed by 0.09 eV on average and by at most 0.42, so close levels or spins may be in the wrong order, and 14 of the 60 came out metastable or at or beyond a band's edge. Against 18 measured binding energies HSE06 missed by 0.21 eV on average and by at most 0.74, nearly always binding too strongly. Other functionals' values weren't checked against measurements. Levels in wide-gap oxides and nitrides are probably less sure, since they move with the share of exact exchange. The large cell moved about 95% of r²SCAN's levels and bindings by 0.09 eV or less, though it tends to move a layered host's further. Searching 61 defects again, with three times the random moves, found a lower state in HSE06 for 5 of them, by 0.2 to 0.5 eV, and at 7 of 183 stable charges.", "definitions": "The two parts are nearest neighbours of their kinds of site, and an interstitial lies beside its partner or on an atom beside it. A binding energy is the separate parts' energy less the pair's, so it's positive where they attract. At a fixed charge the parts share it in the cheapest way that their counted states allow, which may leave a hole (h⁺) or an electron (e⁻) to the crystal. At a given Fermi level each has its own stable charge, and electrons come and go at that level. A neutral defect is the lowest of its neutral state and its charged ones with their carriers given to the crystal, at the band's edge or self-trapped. Each charge has the lowest sites, shape and spin that were found for it, so a level may join states on unlike sites. Levels are thermodynamic. Stable charges, structures and unlabelled values are HSE06's. A level at or just beyond an edge is of a localised state, and may lie inside the real gap, above all where HSE06's is too narrow. Another functional's values are for the same charges, from its own valence band, and may lie outside its own gap. They're left out where no such state was obtained in it, or its lowest isn't counted. A state isn't counted if a carrier has over 30% of its weight spread on the far half of the atoms, so shallow, hydrogen-like levels are missing, and such a donor or acceptor shows as charged across the gap. Nor is one in which the host breaks down at an extreme charge, by joining its anions with more holes than the parts bring or by further atoms leaving their sites, though most that have a milder charge's shape do count, as do most pairs with v_O at +2. Such states weren't searched in full. A state's energy is its cell's less the perfect cell's, with its electrons exchanged at the valence band's top and no reservoir for its atoms. Its nearest atoms are in Å from its middle. An atom's moment is the spin in its share of the cell, which can be a neighbour's dangling bond's. A small v is a vacancy.", "notes_with_values_in_HSE06_unless_they_name_another_method": ["Some of these results are doubtful; see the notes after them."], "band_gap_eV": {"HSE06": 1.35, "r2SCAN": 0.96}, "binding_energies": {"at_fixed_charge": [{"reaction": "Be_Ga(-1) + Ga_As(+1) + h⁺ → Be_Ga–Ga_As(+1)", "binding_eV": {"HSE06": 0.64}}, {"reaction": "Be_Ga(-1) + Ga_As(+1) → Be_Ga–Ga_As(0)", "binding_eV": {"HSE06": 0.55, "r2SCAN": 0.46, "r2SCAN_in_the_large_cell": 0.43}}, {"reaction": "Be_Ga(-1) + Ga_As(0) → Be_Ga–Ga_As(-1)", "binding_eV": {"HSE06": 0.42, "r2SCAN": 0.29, "r2SCAN_in_the_large_cell": 0.31}}, {"reaction": "Be_Ga(-1) + Ga_As(-1) → Be_Ga–Ga_As(-2)", "binding_eV": {"HSE06": -0.33, "r2SCAN": -0.35, "r2SCAN_in_the_large_cell": -0.36}}], "by_fermi_level_in_HSE06": [{"fermi_level": "the valence band's top", "reaction": "Be_Ga(-1) + Ga_As(+1) → Be_Ga–Ga_As(+1) + e⁻", "binding_eV": {"HSE06": 0.64}}, {"fermi_level": "mid-gap", "reaction": "Be_Ga(-1) + Ga_As(-1) → Be_Ga–Ga_As(-1) + e⁻", "binding_eV": {"HSE06": 0.18}}, {"fermi_level": "the conduction band's bottom", "reaction": "Be_Ga(-1) + Ga_As(-2) → Be_Ga–Ga_As(-2) + e⁻", "binding_eV": {"HSE06": -0.96}}], "between_neutral_defects_in_HSE06": {"binding_eV": {"HSE06": 0.75}, "with_their_carriers_in_the_crystal": ["Be_Ga(-1)"]}}, "stable_charges_in_HSE06": [1, 0, -1, -2], "charge_transition_levels": [{"transition": "(+1/0)", "above_valence_band_eV": {"HSE06": 0.09, "r2SCAN": -0.06, "r2SCAN_in_the_large_cell": -0.02}, "below_conduction_band_in_HSE06_eV": 1.26}, {"transition": "(0/-1)", "above_valence_band_eV": {"HSE06": 0.32, "r2SCAN": 0.18, "r2SCAN_in_the_large_cell": 0.16}, "below_conduction_band_in_HSE06_eV": 1.02}, {"transition": "(-1/-2)", "above_valence_band_eV": {"HSE06": 1.18, "r2SCAN": 0.9, "r2SCAN_in_the_large_cell": 0.91}, "below_conduction_band_in_HSE06_eV": 0.17}], "levels_at_or_just_beyond_an_edge_in_HSE06": [{"transition": "(-2/-3)", "above_valence_band_eV": {"HSE06": 1.43, "r2SCAN": 1.22, "r2SCAN_in_the_large_cell": 1.21}, "below_conduction_band_in_HSE06_eV": -0.08}], "parts_alone": {"Be_Ga": {"stable_charges_in_HSE06": [-1], "charge_transition_levels": []}, "Ga_As": {"stable_charges_in_HSE06": [1, 0, -1, -2], "charge_transition_levels": [{"transition": "(+1/0)", "above_valence_band_eV": {"HSE06": 0.2, "r2SCAN": 0.0, "r2SCAN_in_the_large_cell": 0.04}, "below_conduction_band_in_HSE06_eV": 1.15}, {"transition": "(0/-1)", "above_valence_band_eV": {"HSE06": 0.44, "r2SCAN": 0.26, "r2SCAN_in_the_large_cell": 0.23}, "below_conduction_band_in_HSE06_eV": 0.91}, {"transition": "(-1/-2)", "above_valence_band_eV": {"HSE06": 0.71, "r2SCAN": 0.53, "r2SCAN_in_the_large_cell": 0.54}, "below_conduction_band_in_HSE06_eV": 0.63}]}}, "states": [{"method": "HSE06, with r²SCAN's change to the finer mesh in its energy", "charge": 3, "stable_for_fermi_levels_eV": null, "net_spin_μB": 0, "structure": "One Be lies 0.61 Å from a 4-fold site of Ga, with 3 As at 2.19 to 2.25 Å and 1 Ga at 2.65 Å. One Ga lies between the sites, with 1 Be at 2.65 Å, 3 As at 2.71 to 3.14 Å and 2 Ga at 2.88 Å. A 4-fold site of As is empty, 3.07 Å from the Be and 1.39 Å from the Ga. Those two atoms are 2.65 Å apart.", "energy_eV": {"HSE06": 4767.754}, "of_which_Kumagai_Oba_correction_eV": 0.597}, {"method": "HSE06, with r²SCAN's change to the finer mesh in its energy", "charge": 2, "stable_for_fermi_levels_eV": null, "net_spin_μB": 1, "structure": "One Be lies 0.59 Å from a 4-fold site of Ga, with 3 As at 2.19 to 2.23 Å and 1 Ga at 2.61 Å. One Ga lies 0.94 Å from a 4-fold site of As, with 1 Be at 2.61 Å, 2 Ga at 2.61 to 2.62 Å and 1 As at 2.94 Å. Those two atoms are 2.61 Å apart. Its largest moments, in μB, are 0.25 on Ga, 0.13 on Ga and 0.13 on Ga.", "energy_eV": {"HSE06": 4767.543}, "of_which_Kumagai_Oba_correction_eV": 0.224}, {"method": "HSE06, with r²SCAN's change to the finer mesh in its energy", "charge": 1, "stable_for_fermi_levels_eV": [0.0, 0.09], "net_spin_μB": 0, "structure": "One Be lies 0.52 Å from a 4-fold site of Ga, with 3 As at 2.20 to 2.21 Å. One Ga lies 0.49 Å from a 4-fold site of As, with 2 Ga at 2.45 Å and 1 Be at 2.86 Å. Those two atoms are 2.86 Å apart.", "energy_eV": {"HSE06": 4767.384}, "of_which_Kumagai_Oba_correction_eV": 0.035, "nearest_atoms": ["Be -0.72 0.71 1.01", "Ga 0.72 -0.71 -1.01", "As -1.77 -0.93 2.02", "As 0.93 1.76 2.02", "As -1.72 1.72 -0.68", "Ga 2.50 0.58 -2.07", "Ga -0.58 -2.50 -2.07", "Ga 2.68 -2.69 0.97"], "next_state_found": {"method": "HSE06, with r²SCAN's change to the finer mesh in its energy", "higher_by_eV": {"HSE06": 0.0}, "net_spin_μB": 2, "structure": "One Ga lies on a 4-fold site of As, with 3 Ga at 2.55 to 2.58 Å and 1 Be at 3.26 Å. One Be lies 0.52 Å from a 4-fold site of Ga, with 3 As at 2.20 to 2.21 Å. Those two atoms are 3.26 Å apart. Its largest moments, in μB, are 0.52 on Ga, 0.20 on Ga, 0.17 on Ga and 0.16 on Ga."}}, {"method": "HSE06, with r²SCAN's change to the finer mesh in its energy", "charge": 0, "stable_for_fermi_levels_eV": [0.09, 0.32], "net_spin_μB": 1, "structure": "One Ga lies on a 4-fold site of As, with 3 Ga at 2.40 to 2.51 Å. One Be lies 0.52 Å from a 4-fold site of Ga, with 3 As at 2.21 Å. Those two atoms are 3.22 Å apart. Its largest moments, in μB, are 0.24 on Ga, 0.14 on Ga and 0.13 on Ga.", "energy_eV": {"HSE06": 4767.472}, "of_which_Kumagai_Oba_correction_eV": 0, "nearest_atoms": ["Ga 0.94 0.91 0.94", "Be -0.94 -0.91 -0.94", "As -1.98 0.74 -1.97", "As 0.72 -1.94 -1.96", "As -1.97 -1.94 0.72", "Ga 2.19 -0.72 2.20", "Ga 2.15 2.30 -0.74", "Ga -0.74 2.30 2.17"], "next_state_found": {"method": "HSE06", "higher_by_eV": {"HSE06": 0.37}, "net_spin_μB": 3, "structure": "One Ga lies on a 4-fold site of As, with 1 Be at 2.45 Å and 3 Ga at 2.60 Å. One Be lies on a 4-fold site of Ga, with 3 As at 2.24 Å and 1 Ga at 2.45 Å. Those two atoms are 2.45 Å apart. Its largest moments, in μB, are 0.81 on Ga, 0.24 on Ga, 0.24 on Ga, 0.24 on Ga and 0.23 on Be."}}, {"method": "HSE06, with r²SCAN's change to the finer mesh in its energy", "charge": -1, "stable_for_fermi_levels_eV": [0.32, 1.18], "net_spin_μB": 0, "structure": "One Ga lies on a 4-fold site of As, with 3 Ga at 2.39 Å. One Be lies 0.51 Å from a 4-fold site of Ga, with 3 As at 2.21 Å. Those two atoms are 3.20 Å apart.", "energy_eV": {"HSE06": 4767.797}, "of_which_Kumagai_Oba_correction_eV": 0.131, "nearest_atoms": ["Ga 0.92 0.92 0.92", "Be -0.92 -0.92 -0.92", "As -1.96 0.73 -1.96", "As 0.74 -1.95 -1.96", "As -1.96 -1.95 0.74", "Ga -0.71 2.15 2.16", "Ga 2.16 2.15 -0.71", "Ga 2.17 -0.70 2.17"], "next_state_found": {"method": "HSE06", "higher_by_eV": {"HSE06": 0.45}, "net_spin_μB": 2, "structure": "One Be lies on a 4-fold site of Ga, with 3 As at 2.24 to 2.25 Å and 1 Ga at 2.44 Å. One Ga lies on a 4-fold site of As, with 3 Ga at 2.42 to 2.53 Å and 1 Be at 2.44 Å. Those two atoms are 2.44 Å apart. Its largest moments, in μB, are 0.54 on Ga, 0.25 on Be, 0.19 on Ga and 0.18 on Ga."}}, {"method": "HSE06, with r²SCAN's change to the finer mesh in its energy", "charge": -2, "stable_for_fermi_levels_eV": [1.18, 1.35], "net_spin_μB": 1, "structure": "One Ga lies on a 4-fold site of As, with 3 Ga at 2.40 to 2.41 Å and 1 Be at 2.47 Å. One Be lies on a 4-fold site of Ga, with 3 As at 2.25 Å and 1 Ga at 2.47 Å. Those two atoms are 2.47 Å apart. Its largest moments, in μB, are 0.31 on Ga and 0.27 on Be.", "energy_eV": {"HSE06": 4768.98}, "of_which_Kumagai_Oba_correction_eV": 0.435, "nearest_atoms": ["Ga 0.71 0.72 0.71", "Be -0.71 -0.72 -0.71", "As -1.93 0.73 -1.93", "As -1.93 -1.93 0.73", "As 0.73 -1.93 -1.93", "Ga 2.13 2.12 -0.62", "Ga -0.62 2.12 2.13", "Ga 2.13 -0.61 2.13"]}, {"method": "HSE06, with r²SCAN's change to the finer mesh in its energy", "charge": -3, "stable_for_fermi_levels_eV": null, "net_spin_μB": 0, "structure": "One Ga lies 0.38 Å from a 4-fold site of As, with 1 Be at 2.21 Å and 3 Ga at 2.40 Å. One Be lies on a 4-fold site of Ga, with 1 Ga at 2.21 Å and 3 As at 2.26 Å. Those two atoms are 2.21 Å apart.", "energy_eV": {"HSE06": 4770.412}, "of_which_Kumagai_Oba_correction_eV": 0.907}], "search": {"charges_tried": [-5, -4, -3, -2, -1, 0, 1, 2, 3, 4, 5], "r2SCAN_relaxations_in_the_small_cell": 485, "r2SCAN_relaxations_in_the_main_cell": 60, "HSE06_relaxations": 23}, "host_crystal": {"lattice": "relaxed in r²SCAN", "primitive_cell_Å": ["2.8335 -2.8335 0.0000", "-2.8335 0.0000 -2.8333", "2.8335 2.8335 0.0000"], "atoms_Å": ["Ga 0.0000 0.0000 0.0000", "As 1.4167 -1.4167 -1.4167"], "static_permittivity_in_r2SCAN_xx_yy_zz": [13.6, 13.6, 13.6], "supercells": {"small": {"atoms": 64, "nearest_image_Å": 11.3}, "main": {"atoms": 216, "nearest_image_Å": 17.0, "matrix": [[3, 6, 3], [3, 0, 3], [3, 0, -3]], "k_point": [0.23, -0.23, -0.25]}, "large": {"atoms": 440, "nearest_image_Å": 23.7}}}, "notes_on_the_results": {"notes_with_values_in_HSE06_unless_they_name_another_method": ["Be_Ga–Ga_As(+1) has another spin within 0.1 eV, so its spin is undecided.", "Ga_As(+1) has another spin within 0.1 eV, so its spin is undecided.", "Ga_As(0) has another spin within 0.1 eV, so its spin is undecided."]}, "run_times": ["search of many r²SCAN relaxations, four at a time, in the small cell, 15 runs (64 atoms): 731 to 3,093 s each on 16 vCPUs (AMD EPYC).", "r²SCAN relaxation, in the main cell: 72 s on 32 vCPUs (AMD EPYC).", "r²SCAN relaxation, in the main cell, 61 runs: 6 to 31 s each on one H100.", "HSE06 band edges, in the primitive cell (2 atoms): 15 s on 32 vCPUs (AMD EPYC).", "r²SCAN band edges, in the primitive cell, 2 runs (2 atoms): 6 to 25 s each on 32 vCPUs (AMD EPYC).", "HSE06 relaxation, in the main cell, 24 runs: 16 to 89 s each on one H100.", "r²SCAN single point, in the main cell on 2×2×2 k-points: 273 s on 32 vCPUs (AMD EPYC).", "r²SCAN single point, in the main cell on 2×2×2 k-points, 28 runs: 11 to 21 s each on one H100.", "r²SCAN single point, in the main cell, 11 runs: 5 to 8 s each on one H100.", "r²SCAN relaxation, in the large cell, 6 runs: 14 to 56 s each on one H100."]}